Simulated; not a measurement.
{"formula": "TlCdZrF7", "space_group": "Cmcm", "property": "band gap under pressure", "method": {"name": "r²SCAN, from cells of slightly less and more volume with the shape and atoms relaxed, at 0 K", "program": "dft", "known_error": "In our tests of r²SCAN on nine mostly stiff crystals without moments, the gap's dE/d ln V was on average 1.0 eV from the measured one and its dE/dP 7 meV per GPa, though a soft crystal's error per GPa can be many times that."}, "notes": ["The slopes leave out spin–orbit coupling, which can change them.", "The remaining notes are on the crystal's structure and ground state.", "The gap of a halide in r²SCAN is typically 25 to 35% too narrow, by our tests.", "With spin–orbit coupling a gap in r²SCAN is usually too narrow, so it needn't be nearer the real one than the gap without."], "caution": "Some of these results are doubtful; see the notes after them.", "values": {"gap_slope_with_pressure_meV_per_GPa": null, "gap_slope_with_log_volume_eV": null, "least_direct_gap_slope_with_log_volume_eV": null, "hydrostatic_bulk_modulus_GPa": 64.3}, "structure": {"cell": {"a": 6.835, "b": 11.073, "c": 8.512}, "sites": [["Tl", "4a", 0, 0, 0], ["Cd", "4c", 0, 0.3077, 0.25], ["Zr", "4c", 0, 0.693, 0.25], ["F", "4c", 0, 0.5094, 0.25], ["F", "8f", 0, 0.2962, 0.5132], ["F", "8g", 0.1774, 0.8493, 0.25], ["F", "8g", 0.2043, 0.1413, 0.25]], "relaxed_in": "r²SCAN", "starting_structure": "a calculated one from the Materials Project"}, "ground_state": {"method": "r²SCAN", "program": "dft", "energy_above_hull_meV_per_atom": 2, "band_gap_eV": 5.63, "band_gap_with_spin_orbit_eV": 5.4, "magnetic_order": "none"}, "notes_on_the_results": {"notes": ["With 2% less and more volume (steps of 0.02 in ln V), and the shape and atoms relaxed, the pressure changes by +1.35 and −1.22 GPa, which is a bulk modulus of 64.3 GPa. Each 1% of volume changes a by 0.24%, b by 0.49% and c by 0.28%.", "The r²SCAN gap changes by −33 meV when squeezed and by −16 meV when stretched. Those make no single slope. The squeezed side alone gives a dE/d ln V of 1.63 eV and the stretched side −0.81, and neither counts as a result.", "The least direct gap changes by −24 meV when squeezed and by −16 meV when stretched. Those make no single slope. The squeezed side alone gives a dE/d ln V of 1.19 eV and the stretched side −0.81, and neither counts as a result.", "Its elastic constants didn't settle whether the structure is mechanically stable, and these results are for it with its symmetry kept."]}, "run_times": {"this_property": ["r²SCAN relaxation in a fixed cell, 6 runs (20 atoms, 144 k-points): from 12 s (1 step) to 21 s (4 steps) on 16 vCPUs (AMD EPYC), summing to 95 s.", "r²SCAN single point with band energies, 3 runs (20 atoms, bands at 36 k-points): from 8 s (45 k-points) to 11 s (36 k-points) on 16 vCPUs (AMD EPYC), summing to 27 s.", "Together these used 33 vCPU-minutes."]}}